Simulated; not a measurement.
{"material": "amorphous SiO₂/largely crystalline HfO₂ with an oxide layer of 50% W and 50% Zr, at 10.9×10¹⁴ cations/cm²", "family": "thinner and thicker dipole layers between amorphous silica and largely crystalline hafnia", "design": {"dopant": "Zr", "codopant": "W", "share": 50, "cations": 12}, "added_cations_1e14_per_cm2": {"W": 5.44, "Zr": 5.44}, "method": "Learned potentials made this structure. NEP89 quenched the two films, and PET-MAD relaxed them, and then, with every mass set to 25 u, melted the middle of the stack at 5000 K, held it at 3200 K for 4.5 ps, cooled it to 1400 K in 9 ps and then to 100 K, and relaxed it. r²SCAN at 500 eV (PAW, Γ point, dipole correction) then relaxed it for up to 12 steps, towards 0.12 eV/Å. Atoms tagged 0 stayed where the potentials put them, and those tagged 2 moved as one body. The undoped stacks' and crystalline oxides' values were calculated beforehand in the DFT code, with the same PAW files. A threshold shift is the vacuum step of a blank, which is the same stack with a layer of HfO₂, less this stack's. The blank's layer has as many cations as this one. What HSE06 adds to the blank is taken from a blank with eight. No cell was tested for whether bonds still join the silica to the hafnia.", "check_against_measurements": "At this dose the method failed its check. With La, Al and Y, mean shifts from the blank were 0.37 V off, where predicting no shift gives 0.29, though the three came out in the measured order. From the stack with no layer, which wasn't the check's zero, they were 0.20 V off. The measured values were interpolated or scaled from other doses, and the other elements and quantities are unchecked at this one. No measured shift was compared for W. No measured shift was compared for Zr.", "limits": "There is no silicon channel, gate metal or fixed charge, and the layer was put at the interface by hand. The potentials have no explicit long-range electrostatics. PET-MAD's energies favour large dipoles more than r²SCAN's do, so it probably exaggerates differences between layers. The slab's free faces can set its gap. The melt's height is fixed by an assumed volume for each oxide, which the added thickness mostly repeats.", "note": "This is one small glass. Its step scatters from glass to glass by 0.6 to 1.2 V, depending on the layer, so only the mean of many is a prediction. A state's shares are as the DFT code divides it among the atoms, and another division would give other shares.", "zero_of_the_shifts": "The blank only adds HfO₂ to HfO₂, which should shift nothing, yet its vacuum step lies 0.41 ± 0.05 V from that of the stack with no layer, for an unknown cause. So the zero of these shifts is unsure by about that much, and those from the blank were mostly more negative than the measured ones. This layer's mean shift is negative from the blank and positive from the stack with no layer, so the calculation doesn't show which way it moves a threshold.", "threshold_shift_of_all_cells_V": {"mean": -0.16, "standard_error": 0.068, "cells": 128, "mean_from_the_stack_with_no_layer": 0.25}, "r2SCAN": {"vacuum_step_hafnia_less_silica_eV": -1.892, "slab_gap_eV": 2.999, "highest_filled_state_shares": {"O": 0.94, "Si": 0.0, "Hf": 0.06, "Zr": 0.0, "W": 0.0}, "lowest_empty_state_shares": {"O": 0.37, "Si": 0.0, "Hf": 0.05, "Zr": 0.04, "W": 0.55}, "threshold_shift_V": 0.284, "largest_force_left_eV_per_angstrom": 0.086, "dopants": {"W": {"effective_coordination_number": 4.43, "oxygen_bond_angstrom": 1.824, "share_of_its_oxygens_on_Si": 0.21, "share_of_its_oxygens_on_Hf": 0.39}, "Zr": {"effective_coordination_number": 5.97, "oxygen_bond_angstrom": 2.115, "share_of_its_oxygens_on_Si": 0.29, "share_of_its_oxygens_on_Hf": 0.36}}, "Si_O_Si_bridges": 41, "oxygens_on_one_Si": 14, "O_O_bonds": 0}, "structure_from_the_learned_potentials": {"cell_angstrom": [10.5, 10.5, 32.0], "elements": "O Si O O O O Si O O O Si O O O Si O O Si O Si O Si O O O Si O Si Si O Si Si O O O O Si O O O O O Si O O O O O Si Si Si Si O O O O O O O O Si O O Si Si Si O O Si O Si O Hf O O O Hf Hf Hf O O O Hf Hf O O O Hf Hf O O Hf O O O O Hf O O Hf Hf Hf O O O O O O Hf O Hf O O O O O Hf O Hf Hf O Hf O Hf O O O O O O Hf O Hf O O O O O Hf Hf O O O O O Zr O W O O O O W Zr O O O O O O O Zr Zr O W O O O W O W O O W O O O Zr O O O O O O O Zr", "tags": "101011110110010110111010100010111101110000100001001010100100000101101100222222211122122112121111122112221122211121212121212121212211221212111211111111111111111111111111111111111111111111", "positions_angstrom": [[5.375, 2.007, 13.053], [9.276, 6.598, 8.916], [2.001, 10.43, 10.995], [2.996, 5.014, 5.199], [8.943, 3.232, 10.153], [8.23, 8.959, 11.093], [8.425, 7.359, 14.642], [10.19, 10.251, 12.277], [1.563, 6.036, 6.93], [8.72, 6.419, 10.447], [0.951, 0.698, 11.941], [9.256, 2.443, 7.483], [2.486, 1.594, 8.923], [7.812, 10.224, 13.408], [8.118, 1.306, 7.372], [8.147, 1.065, 11.262], [0.929, 3.834, 13.913], [5.619, 5.34, 8.47], [4.415, 0.959, 10.785], [3.112, 0.475, 9.961], [3.757, 3.747, 14.223], [3.418, 9.474, 7.453], [3.947, 5.929, 12.064], [8.483, 7.932, 8.397], [3.592, 1.137, 15.025], [4.455, 5.193, 5.902], [5.246, 6.572, 5.539], [1.819, 4.564, 6.266], [1.938, 0.88, 14.93], [4.248, 5.209, 7.559], [4.932, 2.311, 11.478], [0.117, 3.366, 10.336], [8.79, 4.101, 13.512], [7.714, 5.913, 14.935], [0.328, 7.123, 8.862], [6.405, 7.185, 11.604], [8.61, 10.238, 11.98], [0.895, 4.51, 11.196], [0.644, 3.569, 8.77], [4.739, 2.2, 7.616], [10.146, 8.079, 6.488], [4.772, 8.794, 6.877], [8.011, 7.42, 11.529], [6.522, 4.073, 7.95], [7.016, 1.912, 6.338], [3.622, 9.763, 9.055], [6.17, 6.789, 7.997], [6.293, 2.772, 10.716], [5.922, 2.996, 6.86], [5.887, 7.631, 6.624], [7.692, 2.146, 10.169], [8.675, 8.676, 6.972], [3.472, 10.371, 20.677], [8.685, 10.321, 7.02], [0.498, 1.987, 11.098], [0.257, 4.085, 6.163], [2.465, 3.141, 6.787], [8.687, 7.301, 13.02], [2.119, 8.528, 7.306], [7.323, 1.287, 8.787], [10.026, 3.853, 7.616], [3.101, 0.407, 6.72], [5.366, 3.873, 5.6], [5.476, 5.841, 11.61], [0.922, 7.451, 7.369], [7.322, 4.676, 13.951], [6.353, 4.908, 12.682], [9.201, 5.213, 8.017], [9.985, 3.941, 14.612], [5.489, 5.303, 10.063], [3.167, 1.871, 7.468], [7.318, 8.254, 6.134], [9.653, 2.385, 25.272], [8.298, 9.389, 26.732], [3.047, 5.885, 26.742], [8.297, 5.884, 26.734], [9.666, 5.884, 25.265], [6.996, 4.132, 26.371], [9.665, 9.386, 25.263], [0.326, 7.618, 21.916], [2.794, 3.864, 20.575], [4.069, 9.192, 23.07], [1.751, 7.634, 26.372], [7.002, 7.635, 26.363], [0.126, 2.072, 19.781], [8.239, 0.649, 24.782], [5.848, 2.387, 26.8], [5.104, 8.961, 21.24], [8.701, 7.672, 22.496], [2.989, 4.127, 24.791], [1.661, 5.851, 19.96], [1.743, 0.637, 26.379], [10.429, 4.19, 21.373], [1.561, 9.873, 22.973], [8.212, 6.883, 20.62], [6.535, 0.965, 17.982], [5.628, 2.759, 21.651], [0.595, 2.385, 26.801], [5.518, 4.132, 24.987], [6.476, 5.394, 19.824], [3.62, 5.818, 20.952], [4.413, 5.885, 25.269], [0.27, 4.132, 24.989], [5.858, 5.89, 26.792], [0.235, 4.333, 18.45], [9.829, 2.28, 23.168], [3.002, 7.637, 24.788], [5.517, 0.639, 24.987], [4.401, 2.386, 25.278], [1.764, 1.51, 21.564], [3.265, 0.615, 22.574], [5.296, 9.172, 19.138], [5.859, 9.383, 26.793], [5.034, 2.466, 19.749], [5.528, 7.636, 24.975], [9.073, 5.818, 23.148], [6.996, 0.638, 26.371], [7.164, 2.406, 22.924], [4.413, 9.387, 25.271], [0.094, 0.597, 22.218], [3.039, 2.388, 26.76], [2.187, 7.895, 22.914], [8.24, 4.126, 24.783], [8.69, 3.872, 22.55], [0.606, 5.888, 26.796], [9.338, 9.565, 23.131], [3.047, 9.388, 26.743], [4.246, 2.318, 23.073], [0.269, 0.639, 24.988], [2.988, 0.649, 24.793], [1.093, 7.759, 19.992], [2.928, 7.895, 21.0], [1.744, 4.132, 26.378], [8.29, 2.387, 26.751], [3.195, 6.124, 22.866], [0.28, 7.636, 24.979], [3.56, 0.603, 17.954], [8.253, 7.637, 24.778], [7.473, 0.334, 22.773], [7.213, 2.79, 16.908], [6.925, 8.804, 22.43], [0.605, 9.382, 26.795], [8.92, 9.331, 17.796], [5.405, 7.04, 20.749], [6.89, 4.185, 18.17], [9.112, 0.459, 19.261], [7.063, 6.938, 18.268], [8.336, 7.91, 18.98], [5.237, 4.687, 21.498], [9.284, 3.013, 15.809], [5.708, 0.488, 21.782], [6.572, 3.628, 14.968], [6.386, 9.92, 14.55], [0.179, 2.492, 17.401], [7.549, 4.019, 20.928], [1.642, 1.064, 13.354], [5.076, 9.674, 13.514], [2.62, 4.598, 16.694], [4.996, 2.81, 16.679], [10.056, 7.3, 18.7], [7.146, 8.315, 15.029], [1.922, 0.53, 19.455], [2.442, 4.592, 12.509], [6.402, 1.116, 15.308], [5.157, 10.341, 17.836], [7.819, 9.354, 19.962], [4.54, 5.251, 19.026], [0.34, 0.453, 17.869], [4.811, 2.492, 14.762], [8.671, 0.861, 21.274], [1.637, 5.705, 15.733], [1.313, 2.029, 15.85], [1.454, 9.945, 15.49], [1.022, 3.84, 20.012], [9.658, 7.931, 15.499], [8.736, 2.006, 18.023], [3.662, 3.295, 11.576], [4.004, 3.435, 18.419], [1.621, 7.222, 16.638], [0.241, 9.994, 20.397], [1.76, 9.024, 18.576], [2.114, 2.558, 18.59], [2.325, 6.089, 14.158], [5.302, 9.48, 16.289], [10.343, 5.257, 15.615], [0.411, 8.953, 16.844]]}, "structure_after_r2SCAN": {"cell_angstrom": [10.5, 10.5, 32.0], "elements": "O Si O O O O Si O O O Si O O O Si O O Si O Si O Si O O O Si O Si Si O Si Si O O O O Si O O O O O Si O O O O O Si Si Si Si O O O O O O O O Si O O Si Si Si O O Si O Si O Hf O O O Hf Hf Hf O O O Hf Hf O O O Hf Hf O O Hf O O O O Hf O O Hf Hf Hf O O O O O O Hf O Hf O O O O O Hf O Hf Hf O Hf O Hf O O O O O O Hf O Hf O O O O O Hf Hf O O O O O Zr O W O O O O W Zr O O O O O O O Zr Zr O W O O O W O W O O W O O O Zr O O O O O O O Zr", "tags": "101011110110010110111010100010111101110000100001001010100100000101101100222222211122122112121111122112221122211121212121212121212211221212111211111111111111111111111111111111111111111111", "positions_angstrom": [[5.328, 1.971, 12.958], [9.276, 6.598, 8.916], [1.926, 10.379, 10.908], [2.996, 5.014, 5.199], [8.905, 3.218, 10.144], [8.091, 8.956, 11.046], [8.324, 7.24, 14.54], [10.106, 10.207, 12.155], [1.563, 6.036, 6.93], [8.657, 6.408, 10.412], [0.878, 0.644, 11.851], [9.256, 2.443, 7.483], [2.486, 1.594, 8.923], [7.799, 10.154, 13.409], [8.118, 1.306, 7.372], [8.04, 1.079, 11.295], [0.794, 3.684, 13.776], [5.619, 5.34, 8.47], [4.36, 0.942, 10.786], [3.076, 0.458, 9.944], [3.605, 3.627, 14.14], [3.418, 9.474, 7.453], [3.829, 5.94, 12.026], [8.483, 7.932, 8.397], [3.522, 0.985, 14.884], [4.455, 5.193, 5.902], [5.246, 6.572, 5.539], [1.819, 4.564, 6.266], [1.87, 0.705, 14.822], [4.248, 5.209, 7.559], [4.879, 2.324, 11.397], [0.07, 3.356, 10.314], [8.64, 4.004, 13.395], [7.598, 5.812, 14.845], [0.328, 7.123, 8.862], [6.3, 7.168, 11.56], [8.517, 10.216, 11.939], [0.798, 4.534, 11.16], [0.644, 3.569, 8.77], [4.739, 2.2, 7.616], [10.146, 8.079, 6.488], [4.772, 8.794, 6.877], [7.9, 7.406, 11.458], [6.522, 4.073, 7.95], [7.016, 1.912, 6.338], [3.622, 9.763, 9.055], [6.17, 6.789, 7.997], [6.235, 2.79, 10.644], [5.922, 2.996, 6.86], [5.887, 7.631, 6.624], [7.648, 2.148, 10.164], [8.675, 8.676, 6.972], [3.152, 10.016, 20.501], [8.685, 10.321, 7.02], [0.469, 1.979, 11.063], [0.257, 4.085, 6.163], [2.465, 3.141, 6.787], [8.577, 7.24, 12.933], [2.119, 8.528, 7.306], [7.323, 1.287, 8.787], [10.026, 3.853, 7.616], [3.101, 0.407, 6.72], [5.366, 3.873, 5.6], [5.36, 5.838, 11.575], [0.922, 7.451, 7.369], [7.189, 4.585, 13.867], [6.201, 4.869, 12.633], [9.201, 5.213, 8.017], [9.853, 3.782, 14.465], [5.411, 5.287, 10.045], [3.167, 1.871, 7.468], [7.318, 8.254, 6.134], [9.252, 1.999, 25.075], [7.897, 9.003, 26.536], [2.646, 5.499, 26.545], [7.896, 5.498, 26.537], [9.264, 5.498, 25.068], [6.595, 3.746, 26.174], [9.264, 9.0, 25.066], [0.004, 7.259, 21.677], [2.467, 3.538, 20.525], [3.735, 8.813, 22.888], [1.35, 7.249, 26.175], [6.601, 7.25, 26.166], [-0.176, 1.77, 19.614], [7.838, 0.263, 24.585], [5.447, 2.001, 26.603], [4.779, 8.603, 21.042], [8.376, 7.303, 22.268], [2.588, 3.741, 24.594], [1.415, 5.517, 19.753], [1.342, 0.251, 26.182], [10.12, 3.863, 21.223], [1.229, 9.479, 22.778], [7.904, 6.539, 20.381], [6.32, 0.716, 17.902], [5.278, 2.434, 21.49], [0.194, 1.999, 26.605], [5.117, 3.747, 24.79], [6.247, 5.082, 19.653], [3.355, 5.478, 20.765], [4.012, 5.499, 25.073], [-0.132, 3.747, 24.792], [5.456, 5.504, 26.595], [-0.035, 4.026, 18.297], [9.464, 1.878, 22.975], [2.601, 7.251, 24.591], [5.116, 0.253, 24.79], [4.0, 2.001, 25.082], [1.436, 1.146, 21.415], [2.931, 0.24, 22.397], [5.004, 8.903, 18.95], [5.458, 8.998, 26.596], [4.736, 2.161, 19.584], [5.127, 7.251, 24.779], [8.72, 5.46, 22.947], [6.595, 0.252, 26.174], [6.828, 2.042, 22.72], [4.012, 9.001, 25.074], [-0.236, 0.214, 22.036], [2.638, 2.002, 26.563], [1.856, 7.517, 22.711], [7.839, 3.74, 24.586], [8.364, 3.506, 22.369], [0.205, 5.503, 26.599], [8.993, 9.191, 22.926], [2.646, 9.002, 26.547], [3.892, 1.948, 22.888], [-0.132, 0.254, 24.791], [2.587, 0.263, 24.596], [0.823, 7.418, 19.779], [2.641, 7.542, 20.821], [1.343, 3.746, 26.181], [7.888, 2.001, 26.554], [2.944, 5.776, 22.689], [-0.121, 7.25, 24.782], [3.328, 0.415, 17.799], [7.852, 7.251, 24.581], [7.143, -0.012, 22.548], [7.065, 2.567, 16.743], [6.61, 8.443, 22.184], [0.204, 8.996, 26.598], [8.75, 9.029, 17.606], [5.115, 6.714, 20.514], [6.782, 3.936, 18.03], [8.841, 0.149, 19.053], [6.788, 6.674, 18.008], [8.074, 7.603, 18.743], [4.975, 4.369, 21.346], [9.153, 2.8, 15.614], [5.372, 0.132, 21.592], [6.423, 3.531, 14.871], [6.315, 9.802, 14.468], [-0.024, 2.23, 17.228], [7.262, 3.691, 20.759], [1.573, 0.953, 13.265], [5.091, 9.556, 13.334], [2.437, 4.346, 16.625], [4.855, 2.627, 16.556], [9.792, 6.952, 18.528], [7.093, 8.223, 14.998], [1.642, 0.238, 19.309], [2.356, 4.568, 12.436], [6.307, 1.004, 15.217], [4.923, 10.13, 17.698], [7.541, 9.032, 19.722], [4.302, 4.873, 18.873], [0.147, 0.193, 17.673], [4.692, 2.386, 14.642], [8.352, 0.511, 21.054], [1.481, 5.499, 15.684], [1.228, 1.832, 15.75], [1.415, 9.747, 15.351], [0.736, 3.524, 19.88], [9.618, 7.736, 15.338], [8.546, 1.669, 17.755], [3.614, 3.313, 11.489], [3.719, 3.108, 18.219], [1.479, 6.99, 16.627], [-0.059, 9.679, 20.198], [1.535, 8.759, 18.444], [1.834, 2.285, 18.499], [2.199, 5.942, 14.137], [5.121, 9.34, 16.112], [10.196, 5.062, 15.521], [0.3, 8.771, 16.67]]}, "run_times": ["melt and quench of 2 cells with the learned potential PET-MAD, 64 runs (186 atoms): 4,592 to 6,851 s each on 4 vCPUs (AMD EPYC).", "r²SCAN relaxation, 128 runs (186 atoms): 148 to 1,033 s each on 16 vCPUs (AMD EPYC, Intel Xeon).", "HSE06 single point, 4 runs (186 atoms): 611 to 1,264 s each on 16 vCPUs (AMD EPYC, Intel Xeon)."]}